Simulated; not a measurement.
{"formula": "Mg5Zn3In3", "space_group": "P1", "property": "relaxed structure and formation energy", "method": {"name": "r²SCAN", "program": "dft", "known_error": "On alloys and other crystals with few anions or none in our tests, it missed measured formation enthalpies by 0.05 eV per atom and volumes by 1.5% on average. Its competing phases and elements may have used any of our builds. Put on one zero, their energies agreed within 0.13 meV per atom in nine of ten, but about one magnetic run in fifty ended in another state."}, "notes": ["A learned potential took the relaxation's first steps, and DFT finished it. No distortion of lower symmetry was looked for, except any that an order of spins or orbitals brings, so the crystal may be unstable against one.", "The hull is built from a list of measured and predicted phases of these elements, in the same method. Most of those were relaxed by a learned potential and then loosely by DFT, which in a few left the potential's cell as it was.", "The states at the Fermi level are averaged over about 0.1 eV.", "A label such as Mg1 counts that element's sites, in the structure's order.", "The formation energy is relative to hcp Mg, hcp Zn and tetragonal In.", "Our list of phases has no other structure of this formula, so none was compared."], "structure": {"cell": {"a": 5.127, "b": 6.166, "c": 8.239, "alpha": 111.97, "beta": 108.21, "gamma": 90.26}, "sites": [["Mg", "1a", 0, 0, 0], ["Mg", "1a", 0.0138, 0.5053, 0.9901], ["Mg", "1a", 0.3501, 0.3493, 0.6988], ["Mg", "1a", 0.3744, 0.8646, 0.7091], ["Mg", "1a", 0.48, 0.0617, 0.3494], ["Zn", "1a", 0.179, 0.4365, 0.3494], ["Zn", "1a", 0.5247, 0.7567, 0.0219], ["Zn", "1a", 0.853, 0.0836, 0.6772], ["In", "1a", 0.5602, 0.3188, 0.1063], ["In", "1a", 0.8043, 0.5624, 0.5925], ["In", "1a", 0.9774, 0.8612, 0.3498]], "relaxed_in": "r²SCAN", "before_relaxation": {"source": "a calculated one from the Alexandria database", "space_group": "P1", "cell": {"a": 5.234, "b": 6.173, "c": 8.193, "alpha": 110.95, "beta": 106.92, "gamma": 90.16}, "sites": [["Mg", "1a", 0, 0, 0], ["Mg", "1a", 0.0153, 0.506, 0.9909], ["Mg", "1a", 0.3397, 0.3532, 0.7008], ["Mg", "1a", 0.3631, 0.8657, 0.7024], ["Mg", "1a", 0.4622, 0.0488, 0.3515], ["Zn", "1a", 0.1748, 0.4335, 0.3485], ["Zn", "1a", 0.5183, 0.7582, 0.0187], ["Zn", "1a", 0.8398, 0.0932, 0.6796], ["In", "1a", 0.563, 0.3178, 0.1082], ["In", "1a", 0.7904, 0.5588, 0.5896], ["In", "1a", 0.9582, 0.8594, 0.3443]]}}, "values": {"formation_energy_eV_per_atom": -0.046, "energy_above_hull_meV_per_atom": 101, "cohesive_energy_eV_per_atom": 1.88, "band_gap_eV": 0.0, "states_at_fermi_level_per_eV_per_atom": 0.34, "unenhanced_sommerfeld_coefficient_mJ_per_K2_per_mol_of_atoms": 0.79, "density_g_per_cm3": 4.84, "volume_Å3_per_atom": 20.66, "magnetic_order": "none", "dimensions_of_bonding": 3, "is_polar": true, "nearest_neighbours_Å": {"Mg–Zn": 2.73, "Zn–In": 2.8}, "neighbours": {"Mg1 and Mg3": "4 Zn at 2.77 to 3.08 Å, 5 Mg at 3.02 to 3.39 Å and 4 In at 3.11 to 3.33 Å", "Mg2 and Mg4": "4 Zn at 2.78 to 3.01 Å, 4 In at 3.02 to 3.27 Å and 4 Mg at 3.02 to 3.39 Å", "Mg5": "3 Zn (2 at 2.73 and 1 at 2.78 Å), 4 In (1 at 2.84, 1 at 2.85 and 2 at 3.09 Å) and 2 Mg at 3.04 Å", "Zn1": "5 Mg at 2.78 to 3.01 Å and 5 In at 2.82 to 3.12 Å", "Zn2 and Zn3": "7 Mg at 2.73 to 3.08 Å and 3 In at 2.80 to 3.27 Å", "In1 and In2": "4 Zn at 3.01 to 3.27 Å, 7 Mg at 3.04 to 3.27 Å and 2 In at 3.47 to 3.50 Å", "In3": "3 Zn (1 at 2.80, 1 at 2.81 and 1 at 2.82 Å), 6 Mg at 2.84 to 3.33 Å and 2 In at 3.47 Å"}, "lowest_mixture_of_other_formulas": [{"formula": "MgIn", "space_group": "P4/mmm", "share_of_atoms": 0.455, "formation_energy_eV_per_atom": -0.136, "structure_is_from": "the Materials Project"}, {"formula": "MgZn2", "space_group": "P6_3/mmc", "share_of_atoms": 0.409, "formation_energy_eV_per_atom": -0.165, "structure_is_from": "the Materials Project"}, {"formula": "Mg2In", "space_group": "P-62m", "share_of_atoms": 0.136, "formation_energy_eV_per_atom": -0.13, "structure_is_from": "the Materials Project"}], "energy_above_that_mixture_meV_per_atom": 101}, "notes_on_the_results": {"notes": ["The crystal's structure is within 0.1 Å of space group Cm.", "No moments survive from a start with parallel spins."]}, "run_times": {"relaxation_and_ground_state": ["The learned potential PET-MAD, first guess at the structure, which DFT may not use (11 atoms): 11 s on 4 vCPUs (AMD EPYC).", "r²SCAN single point (11 atoms, 48 k-points, spin-polarised): 49 s on 4 vCPUs (Intel Xeon).", "r²SCAN single point, 2 runs (11 atoms, 180 k-points, light settings): 21 s and 30 s (spin-polarised) on 16 vCPUs (Intel Xeon).", "r²SCAN relaxation, 2 runs (11 atoms): 64 s (200 k-points, 9 steps) and 99 s (420 k-points, 4 steps) on 16 vCPUs (Intel Xeon).", "r²SCAN single point with band energies (11 atoms, 240 k-points, bands at 538 k-points): 65 s on 16 vCPUs (Intel Xeon).", "Together these used 78 vCPU-minutes."]}}